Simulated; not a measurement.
{"property": "how strain changes a point defect's energies", "host": "zinc-blende ZnTe", "formula": "ZnTe", "defect": "Sb on a site of Zn", "symbol": "Sb_Zn", "method": "Plane-wave PAW DFT, in a supercell of 256 sites with one k-point away from Γ, Gaussian smearing of 0.01 eV and no symmetry, at 0 K and without vibrations, dispersion or spin–orbit coupling. Each charge starts from its own lowest site, structure and spin, which a search of many sites, rebonded shapes and random moves had found in r²SCAN and HSE06, without strain. Other low shapes or spins were tried again here, and any that came lower was taken. HSE06 relaxed the atoms to 0.005 eV/Å without strain, and to 0.01 at each strain of the series. DD-r²SCAN and r²SCAN each moved the atoms again, without strain. Each method has its own lattice and elastic constants, and its cutoff's middle is 390 eV in HSE06, 450 eV in DD-r²SCAN and 450 eV in r²SCAN. DD-r²SCAN is a dielectric-dependent global hybrid on r²SCAN, whose 12.7% of exact exchange is the inverse of r²SCAN's optical permittivity. G₀W₀ gives only the slope of the host's gap, on r²SCAN's orbitals and lattice and among 6×6×6 k-points. Each relaxed cell was searched for lower electronic states, with an open shell's net spin held. A strained one starts from the unstrained structure and magnetic order, so another form may come lower under strain. Dipoles come from the stress less the perfect supercell's, averaged over the defect's own symmetry. Charged formation energies have Kumagai and Oba's correction, with r²SCAN's static permittivity and its slope in the strain. Their dipoles take the band edge's own slope, in place of the program's estimated offset.", "known_error": "Against measurements, and as a share of their mean size, HSE06 missed the volumes of 12 dopants in Si, Ge, GaAs and diamond by 20% on average, the pressure shifts of 16 levels in Si, Ge, GaAs and InP by 19%, and the traceless dipoles of 6 defects in Si and diamond by 26%, with every clear sign right. Most of those levels' shifts are largely the band's own. No other host was checked, and so no oxide or nitride.", "definitions": "Strain and stress are positive in tension. The conventional cell's a lies along x and its b in the plane of x and y, and tensors are listed as xx, yy, zz, yz, xz and xy. The elastic dipole is minus the formation energy's slope in the strain, with the atoms' chemical potentials fixed. The relaxation volume is that energy's slope in the pressure, where 1 Å³ is 6.24 meV/GPa. It's the crystal's change of volume at a fixed number of sites. An atom's listed neighbours are only its nearest, and may leave out bonds that are over about a tenth longer. A charged defect's values depend on where its electrons go, and have the Fermi level tied to the valence band's top unless they name the conduction band. Where a strain splits either edge, dipoles and slopes take its mean, while the series takes the highest valence state and the lowest conduction one. Under biaxial strain the crystal is a film on the named plane with a free face, and under uniaxial stress a bar along the named direction with free sides, both by linear elasticity. Slopes are for the printed orientation under each equivalent plane or direction. The series takes at each sign the one that lowers the energy most, as if the defect could turn. Each charge is oriented and turned by itself, so the difference of two charges' printed slopes needn't be a level's.", "notes": ["By the search it can also take the charge -1, at which it wasn't strained."], "host_crystal": {"space_group": "F-43m", "a_b_c_Å": {"HSE06": [6.146, 6.146, 6.146], "DD-r²SCAN": [6.111, 6.111, 6.111], "r²SCAN": [6.114, 6.114, 6.114]}, "volume_per_atom_Å3": {"HSE06": 29.02, "DD-r²SCAN": 28.53, "r²SCAN": 28.57}, "bulk_modulus_GPa": {"HSE06": 48, "DD-r²SCAN": 51, "r²SCAN": 50}, "elastic_constants_in_HSE06_GPa": {"C11": 69, "C12": 37, "C44": 32}, "band_gap_eV": {"HSE06": 2.16, "DD-r²SCAN": 2.5, "r²SCAN": 1.8}, "gap_under_pressure_meV_per_GPa": {"HSE06": 109.3, "DD-r²SCAN": 105.4, "r²SCAN": 101.0, "G₀W₀": 112.7}, "dipole_to_add_per_unit_charge_for_the_conduction_band_in_HSE06_eV": [5.2, 5.2, 5.2, 0.0, 0.0, 0.0]}, "states": [{"charge": 2, "net_spin_μB": 1, "structure_in_HSE06": {"point_group_within_0.04_Å": "-43m", "in_words": "One Sb has 4 Te at 2.88 Å, and lies on a site of Zn, which in the perfect crystal has 4 neighbours at a mean 2.66 Å. The largest moments, in μB, are 0.18 on Te, 0.18 on Te, 0.18 on Te and 0.18 on Te.", "nearest_atoms_Å": ["Sb 0.00 0.00 0.00", "Te 1.66 -1.66 1.66", "Te -1.66 -1.66 -1.66", "Te -1.66 1.66 1.66", "Te 1.66 1.66 -1.66"]}, "Bader_charges_and_volumes_in_HSE06": "Sb +0.61 e and 30.9 Å³; the perfect host's Te -0.64 e and 41.0 Å³; the perfect host's Zn +0.64 e and 17.0 Å³", "elastic_dipole_eV": {"HSE06": [9.2, 9.2, 9.2, 0.0, 0.0, 0.0], "DD-r²SCAN": [9.9, 9.9, 9.9, 0.0, 0.0, 0.0], "r²SCAN": [9.9, 9.9, 9.9, 0.0, 0.0, 0.0]}, "relaxation_volume_Å3": {"HSE06": 31.1, "DD-r²SCAN": 31.3, "r²SCAN": 31.9}, "relaxation_volume_with_the_Fermi_level_at_the_conduction_band_Å3": {"HSE06": 66.1, "DD-r²SCAN": 65.1, "r²SCAN": 64.3}, "slopes_of_the_formation_energy": {"meV_per_%_of_biaxial_strain": {"(0 0 1), (0 1 0), (1 0 0)": {"HSE06": -86, "DD-r²SCAN": -91, "r²SCAN": -91}}, "meV_per_%_of_strain_under_uniaxial_stress": {"[1 1 0], [1 -1 0], [1 0 -1], [0 1 1], [0 1 -1], [1 0 1]": {"HSE06": -42, "DD-r²SCAN": -45, "r²SCAN": -45}}}}, {"charge": 1, "net_spin_μB": 0, "structure_in_HSE06": {"point_group_within_0.04_Å": "-43m", "in_words": "One Sb has 4 Te at 2.95 Å, and lies on a site of Zn, which in the perfect crystal has 4 neighbours at a mean 2.66 Å.", "nearest_atoms_Å": ["Sb 0.00 0.00 0.00", "Te -1.70 -1.70 -1.70", "Te -1.70 1.70 1.70", "Te 1.70 1.70 -1.70", "Te 1.70 -1.70 1.70"]}, "Bader_charges_and_volumes_in_HSE06": "Sb +0.69 e and 31.6 Å³", "elastic_dipole_eV": {"HSE06": [8.5, 8.5, 8.5, 0.0, 0.0, 0.0], "DD-r²SCAN": [9.2, 9.2, 9.2, 0.0, 0.0, 0.0], "r²SCAN": [9.2, 9.2, 9.2, 0.0, 0.0, 0.0]}, "relaxation_volume_Å3": {"HSE06": 28.7, "DD-r²SCAN": 29.1, "r²SCAN": 29.6}, "relaxation_volume_with_the_Fermi_level_at_the_conduction_band_Å3": {"HSE06": 46.2, "DD-r²SCAN": 46.0, "r²SCAN": 45.8}, "slopes_of_the_formation_energy": {"meV_per_%_of_biaxial_strain": {"(0 0 1), (0 1 0), (1 0 0)": {"HSE06": -79, "DD-r²SCAN": -84, "r²SCAN": -84}}, "meV_per_%_of_strain_under_uniaxial_stress": {"[1 1 0], [1 -1 0], [1 0 -1], [0 1 1], [0 1 -1], [1 0 1]": {"HSE06": -39, "DD-r²SCAN": -42, "r²SCAN": -42}}}}, {"charge": 0, "net_spin_μB": 1, "structure_in_HSE06": {"point_group_within_0.04_Å": "3m", "in_words": "One Sb has 3 Te at 2.93 Å and 1 Te at 3.40 Å, and lies 0.80 Å from a site of Zn, which in the perfect crystal has 4 neighbours at a mean 2.66 Å. The host's other largest moves are Te by 0.42 Å, Te by 0.42 Å and Te by 0.42 Å. The largest moments, in μB, are 0.58 on Sb and 0.16 on Te.", "nearest_atoms_Å": ["Sb 0.00 0.00 0.00", "Te 2.29 -1.29 1.29", "Te -1.29 2.29 1.29", "Te -1.29 -1.29 -2.29", "Te 1.96 1.96 -1.96"]}, "Bader_charges_and_volumes_in_HSE06": "Sb +0.48 e and 33.1 Å³", "elastic_dipole_eV": {"HSE06": [7.0, 7.0, 7.0, 1.0, 1.0, -1.0], "DD-r²SCAN": [7.6, 7.6, 7.6, 1.2, 1.2, -1.2], "r²SCAN": [7.5, 7.5, 7.5, 1.2, 1.2, -1.2]}, "relaxation_volume_Å3": {"HSE06": 23.6, "DD-r²SCAN": 23.9, "r²SCAN": 24.2}, "slopes_of_the_formation_energy": {"meV_per_%_of_biaxial_strain": {"(0 0 1), (0 1 0), (1 0 0)": {"HSE06": -65, "DD-r²SCAN": -69, "r²SCAN": -69}}, "meV_per_%_of_strain_under_uniaxial_stress": {"[1 1 0], [1 0 -1], [0 1 -1]": {"HSE06": -22, "DD-r²SCAN": -22, "r²SCAN": -22}, "[1 -1 0], [0 1 1], [1 0 1]": {"HSE06": -42, "DD-r²SCAN": -46, "r²SCAN": -46}}}}], "levels": [{"transition": "(+2/+1)", "notes": ["In r²SCAN it lies outside the gap."], "above_the_valence_band_eV": {"HSE06": 0.11, "DD-r²SCAN": 0.18, "r²SCAN": -0.16}, "growth_of_its_distance_from_the_valence_band_meV_per_GPa": {"HSE06": -15, "DD-r²SCAN": -14, "r²SCAN": -14}, "growth_of_its_distance_from_the_conduction_band_meV_per_GPa": {"HSE06": 124, "DD-r²SCAN": 119, "r²SCAN": 115}}, {"transition": "(+1/0)", "above_the_valence_band_eV": {"HSE06": 1.4, "DD-r²SCAN": 1.4, "r²SCAN": 1.1}, "growth_of_its_distance_from_the_valence_band_meV_per_GPa": {"HSE06": -32, "DD-r²SCAN": -33, "r²SCAN": -34}, "growth_of_its_distance_from_the_conduction_band_meV_per_GPa": {"HSE06": 141, "DD-r²SCAN": 138, "r²SCAN": 135}}], "agreement_of_the_methods": "Each of the defect's volumes and slopes has 3 methods. Of the 16 that aren't close to zero, they agree on every sign, and their range is a median 6% of the largest size. They agree on the order of the charges' volumes.", "series_in_HSE06": {"hydrostatic_pressure": {"volume_change_%": [-1.5, 0.0, 1.5], "pressure_GPa": [0.74, 0.0, -0.69], "band_gap_eV": [2.234, 2.156, 2.078], "charge_+2": {"change_in_formation_energy_meV": [141, 0, -137], "the_same_at_the_conduction_band_meV": [297, 0, -292], "mean_distance_from_Sb_to_its_4_nearest_Te_Å": [2.868, 2.877, 2.885]}, "charge_+1": {"change_in_formation_energy_meV": [130, 0, -125], "the_same_at_the_conduction_band_meV": [208, 0, -203], "mean_distance_from_Sb_to_its_4_nearest_Te_Å": [2.94, 2.949, 2.959]}, "charge_0": {"change_in_formation_energy_meV": [104, 0, -105], "mean_distance_from_Sb_to_its_3_nearest_Te_Å": [2.921, 2.933, 2.941]}, "(+2/+1)_above_the_valence_band_eV": [0.098, 0.109, 0.12], "(+1/0)_above_the_valence_band_eV": [1.372, 1.398, 1.418]}, "biaxial_strain_on_(0 0 1)_unless_another_is_named": {"strain_%": [-2.0, -1.0, 0.0, 1.0, 2.0], "stress_GPa": [-1.41, -0.68, 0.0, 0.64, 1.24], "volume_change_per_unit_strain": 0.93, "band_gap_eV": [2.187, 2.174, 2.156, 2.055, 1.957], "rise_of_the_valence_top_beyond_its_mean_slope_meV": [60, 29, 0, 51, 98], "what_spin–orbit_coupling_would_add_to_that_rise_meV": [3, 2, 0, -24, -44], "charge_+2": {"change_in_formation_energy_meV": [286, 141, 0, 16, 19], "the_same_at_the_conduction_band_meV": [349, 178, 0, -186, -378], "mean_distance_from_Sb_to_its_4_nearest_Te_Å": [2.866, 2.871, 2.877, 2.882, 2.887]}, "charge_+1": {"change_in_formation_energy_meV": [211, 106, 0, -29, -65], "the_same_at_the_conduction_band_meV": [243, 124, 0, -130, -264], "mean_distance_from_Sb_to_its_4_nearest_Te_Å": [2.937, 2.943, 2.949, 2.955, 2.961]}, "charge_0": {"change_in_formation_energy_meV": [109, 60, 0, -70, -149], "mean_distance_from_Sb_to_its_3_nearest_Te_Å": [2.918, 2.926, 2.933, 2.939, 2.944]}, "(+2/+1)_above_the_valence_band_eV": [0.034, 0.073, 0.109, 0.064, 0.024], "(+1/0)_above_the_valence_band_eV": [1.296, 1.352, 1.398, 1.357, 1.314]}, "uniaxial_stress_along_[1 1 0]_unless_another_is_named": {"strain_%": [-1.0, 0.0, 1.0], "stress_GPa": [-0.66, 0.0, 0.64], "volume_change_per_unit_strain": 0.46, "band_gap_eV": [2.129, 2.156, 2.106], "rise_of_the_valence_top_beyond_its_mean_slope_meV": [48, 0, 25], "what_spin–orbit_coupling_would_add_to_that_rise_meV": [-22, 0, -2], "charge_+2": {"change_in_formation_energy_meV": [136, 0, 5], "the_same_at_the_conduction_band_meV": [83, 0, -95], "mean_distance_from_Sb_to_its_4_nearest_Te_Å": [2.874, 2.877, 2.879]}, "charge_+1": {"change_in_formation_energy_meV": [82, 0, -20], "the_same_at_the_conduction_band_meV": [56, 0, -69], "mean_distance_from_Sb_to_its_4_nearest_Te_Å": [2.946, 2.949, 2.952]}, "charge_0": {"direction": ["[1 1 0]", null, "[1 -1 0]"], "change_in_formation_energy_meV": [18, 0, -46], "mean_distance_from_Sb_to_its_3_nearest_Te_Å": [2.93, 2.933, 2.936]}, "(+2/+1)_above_the_valence_band_eV": [0.055, 0.109, 0.084], "(+1/0)_above_the_valence_band_eV": [1.334, 1.398, 1.371]}}, "run_times": ["HSE06 relaxation and search for lower states of the perfect supercell, in the DFT code (256 atoms): 110 s on one H100.", "HSE06 relaxation and search for lower states, in the DFT code, 3 runs (256 atoms): 116 to 192 s each on one H100.", "HSE06 relaxations and searches for lower states under strain of the perfect supercell, in the DFT code, 4 runs (256 atoms): 214 to 430 s each on one H100.", "HSE06 relaxations and searches for lower states under strain, in the DFT code, 3 runs (256 atoms): 845 to 913 s each on one H100.", "r²SCAN relaxation and search for lower states of the perfect supercell, in the DFT code (256 atoms): 494 s on 32 vCPUs (AMD EPYC).", "r²SCAN relaxation, in the DFT code, 2 runs (256 atoms): 590 to 701 s each on 32 vCPUs (AMD EPYC 9755, Intel Xeon 6975P-C).", "DD-r²SCAN relaxation and search for lower states of the perfect supercell, in the DFT code (256 atoms): 155 s on one H100.", "DD-r²SCAN relaxation and search for lower states, in the DFT code, 3 runs (256 atoms): 154 to 235 s each on one H100.", "r²SCAN relaxation and search for lower states, in the DFT code, 3 runs (256 atoms): 821 to 1,729 s each on 32 vCPUs (AMD EPYC 9755)."]}